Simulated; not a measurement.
{"formula": "SiSe2", "space_group": "I4/mcm", "property": "point defect", "of": {"defect": "interstitial Se"}, "method": {"name": "r²SCAN+rVV10 supercell at one k-point, searched from several starting structures in PBEsol, corrected for its size, and set against HSE06's band edges", "program": "VASP 6.6.1, with our DFT code for the band edges and the permittivity, and pydefect 0.10.1 for the correction"}, "notes": ["Charges from 0 to −2 were calculated, in a supercell of 48 atoms whose images lie 11.8 Å apart. There, at one mean-value k-point, away from Γ, VASP relaxed six defect structures with PBEsol, and then, with r²SCAN+rVV10, the best at each charge that the defect held. A relaxation stops, often at its first step in the second functional, once it is predicted to gain under 4 meV more in the first or 8 meV in the second, and that gain is counted. One that runs out of steps may have up to 50 meV left. The size correction (after Kumagai and Oba) uses a static permittivity of 4.2 to 9.0 by axis.", "Only the nearest neighbours are listed, so longer bonds may be left out.", "The remaining notes are on the crystal's structure and ground state.", "The gap in r²SCAN+rVV10 is typically 20 to 30% too narrow, by our tests."], "caution": "Some of these results are doubtful; see the notes after them.", "values": {"stable_charges": null, "transition_levels": null, "formation_energy_with_fermi_level_at_valence_band_top_eV": null, "formation_energy_with_fermi_level_in_mid_gap_eV": null}, "structure": {"cell": {"a": 7.822, "c": 5.91}, "sites": [["Si", "4b", 0, 0.5, 0.25], ["Se", "8h", 0.1573, 0.6573, 0]], "relaxed_in": "r²SCAN+rVV10", "starting_structure": "a calculated one from the Materials Project"}, "ground_state": {"method": "r²SCAN+rVV10", "program": "our DFT code", "energy_above_hull_meV_per_atom": 30, "magnetic_order": "none"}, "notes_on_the_results": {"notes": ["The band edges are HSE06's, by our DFT code, 2.5 eV apart. Aligned by the mean electrostatic potential, HSE06's valence-band top lies 0.35 eV below r²SCAN+rVV10's, and its conduction-band bottom 0.25 eV above r²SCAN+rVV10's, whose gap is 1.90 eV with the supercell's settings. Unless it is said below, a deep level stays put while those edges move, so its depth changes by that edge's shift.", "The defect's levels aren't settled, since at a charge of −1 and −2 the whole cell rearranged. Started from the same rearrangement, the perfect supercell gains nothing that matters in PBEsol, so the rearrangement is the defect's own, and reaches too far for this cell.", "The study goes on without counting those runs of the defect, so none of the numbers below is settled. That leaves no calculated state at a charge of −1 and −2, though one there may be stable. It may lie far lower, so any formation energy below may be far too high, and any charge beyond those that were calculated is a guess. The states that are counted give no level in the gap.", "At a charge of 0, it has 1 Si at 2.26 Å and 1 Se at 2.36 Å, and one Se atom has moved 1.2 Å away from it.", "Formation energy, not settled: 0.61 eV with the Fermi level in mid-gap (0.61 eV at the valence-band top and 0.61 eV at the conduction-band bottom), under the conditions of growth that favour the defect most, with a chemical potential, counted from the element at 0 K, of 0.00 eV for Se, in equilibrium with elemental Se. Under the conditions that favour it least, it costs 0.71 eV more.", "At a charge of 0, −1 and −2 at least one starting structure didn't settle, or rearranged the whole cell, and is left out. No run was made at a positive charge, since the search stops where PBEsol shows no level of the defect's own for more holes, so such a state isn't ruled out.", "These further numbers aren't settled. States at a charge of −1 and −2 aren't counted, since the whole cell rearranged. If they are counted, then by r²SCAN+rVV10's own states, at 0, −1 and −2, (0/−1) lies 0.55 eV below the conduction-band bottom, and the uncounted state at a charge of −2 misses being stable by 1.16 eV.", "The remaining notes are on the crystal's structure and ground state.", "The crystal lies 30 meV per atom above another structure of this formula, one built by analogy with a form of SiS₂, in space group P2_1/c, whose strongest bonds, judged by their lengths, form layers."], "on_the_method": {"known_error": "This sort of defect wasn't checked systematically, but donors' levels deeper than 0.1 eV were 0.4 eV from measured ones on average, and anion vacancies' 0.6 eV; formation energies were 0.5 eV off for Schottky and Frenkel pairs, nearly all in halides, and a like calculation of neutral oxygen vacancies was 0.8 eV off."}}, "run_times": {"this_property": ["Our DFT code, r²SCAN single point, 2 runs (6 atoms): 5 s (45 k-points) and 7 s (256 k-points) on 4 vCPUs (AMD EPYC).", "Our DFT code, r²SCAN single point with band energies, 3 runs (6 atoms, 45 k-points): from 5 s (bands at 25 k-points) to 10 s (bands at 60 k-points) on 4 vCPUs (AMD EPYC), summing to 22 s.", "Our DFT code, HSE06 single point with band energies (6 atoms, 45 k-points, bands at 3 k-points): 19 s on 16 vCPUs (Intel Xeon).", "Our DFT code, r²SCAN single point with band energies (6 atoms, 5×5×5 k-mesh, bands at 4 k-points): 5 s on 4 vCPUs (Intel Xeon).", "Our DFT code, r²SCAN DFPT Γ-point phonons, permittivity and Born charges with their ground state (6 atoms, 96 k-points, further k-points of its own for the field's response): 21 s on 16 vCPUs (Intel Xeon).", "pydefect, finite-size charge corrections, 4 runs: 2 to 3 s each on 4 vCPUs (Intel Xeon), summing to 9 s.", "Its runs, timed or not, include those on the perfect crystal, and any on an element, but not those behind its hull of competing phases."]}}